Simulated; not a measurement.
{"formula": "Sr5Zn2Sn5", "space_group": "C2/m", "property": "electric field gradients and quadrupole couplings", "method": {"name": "r²SCAN", "program": "dft", "known_error": "In our tests on 74 crystals, 83 quadrupole couplings of various elements lay typically 10% from the measured ones, and within 25% four times in five, though small ones can be far off."}, "notes": ["The gradients are for atoms at rest. Vzz is the tensor's principal value of largest size. A coupling is the size of eQVzz/h, for the isotope's tabulated quadrupole moment Q (Stone, IAEA, INDC(NDS)-0833, 2021). A site's number counts its element's sites in the structure's order.", "Spin–orbit coupling is left out, which can move the gradients at and beside Sn. In our tests it moved some heavy elements' by next to nothing, and Bi's in Bi₂Se₃ by over half."], "structure": {"cell": {"a": 17.185, "b": 4.553, "c": 12.935, "beta": 131.01}, "sites": [["Sr", "2a", 0, 0, 0], ["Sr", "4i", 0.1122, 0, 0.4267], ["Sr", "4i", 0.2011, 0, 0.824], ["Zn", "4i", 0.36, 0, 0.7401], ["Sn", "2d", 0, 0.5, 0.5], ["Sn", "4i", 0.2439, 0, 0.313], ["Sn", "4i", 0.4453, 0, 0.1633]], "relaxed_in": "r²SCAN", "starting_structure": "a calculated one from the Alexandria database"}, "values": {"sites": {"Sr1": {"Vzz_1e21_V_per_m2": -3.67, "asymmetry": 0.2, "isotope": "87Sr", "quadrupole_coupling_size_MHz": 27.0, "highest_NQR_line_MHz": 4.49}, "Sr2": {"Vzz_1e21_V_per_m2": 0.55, "asymmetry": 0.42, "isotope": "87Sr", "quadrupole_coupling_size_MHz": 4.08, "highest_NQR_line_MHz": 0.67}, "Sr3": {"Vzz_1e21_V_per_m2": 3.94, "asymmetry": 0.64, "isotope": "87Sr", "quadrupole_coupling_size_MHz": 29.1, "highest_NQR_line_MHz": 4.68}, "Zn": {"Vzz_1e21_V_per_m2": 9.23, "asymmetry": 0.05, "Vzz_axis": "at 90° to its shortest bond (to Sn)", "isotope": "67Zn", "quadrupole_coupling_size_MHz": 27.2, "highest_NQR_line_MHz": 8.16}, "Sn1": {"Vzz_1e21_V_per_m2": -20.5, "asymmetry": 0.46}, "Sn2": {"Vzz_1e21_V_per_m2": -12.3, "asymmetry": 0.4}, "Sn3": {"Vzz_1e21_V_per_m2": -10.0, "asymmetry": 0.47}}}, "ground_state": {"method": "r²SCAN", "program": "dft", "energy_above_hull_meV_per_atom": 107, "magnetic_order": "none"}, "notes_on_the_results": {"notes": ["At Sr1, Sr2, Sr3, Sn1, Sn2 and Sn3, a coarser mesh of k-points may change the gradient by up to a quarter, or by 0.04 × 10²¹ V/m² where it is small."]}, "run_times": {"this_property": ["r²SCAN single point with electric field gradients, 2 runs (12 atoms): 10 s (300 k-points) and 61 s (540 k-points) on 16 vCPUs."]}}